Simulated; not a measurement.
{"formula": "Cu4ZnFeGe2S8", "space_group": "Amm2", "property": "lattice thermal conductivity", "of": {"temperature_K": 300}, "method": {"name": "the phonons' Boltzmann equation with three-phonon, four-phonon and isotope scattering but none by spins, and wave-like tunnelling between branches, on forces from r²SCAN", "program": "The DFT code, phono3py 4.13 and FourPhonon 1.3, with our own scripts for the force constants", "known_error": "In our test of r²SCAN near 300 K on 44 crystals that are bonded in three dimensions, it lay typically 13% above single crystals' measured values and 50% above polycrystals', and one in ten was off by a factor of 2. None of those was a metal or a magnet, or held hydrogen."}, "notes": ["The crystal is taken as perfectly ordered, and any mixing of its elements on one kind of site, as in a solid solution, would usually lower the conductivity, and greatly if their masses differ widely.", "The conductivity is a mean over directions, for the perfect lattice as it is at 0 K, whether or not that survives to this temperature.", "The force constants were fitted to the forces in 46 randomly displaced supercells, with Born charges found by perturbation theory with PBEsol+U, on the crystal as relaxed in that, with a U of 3.5 eV on Fe.", "The strongest bonds set the cubic forces' share, which says little of a loosely held atom.", "The carriers' medians are weighted by the heat that each mode carries, and that of the free path needn't be the product of the other two. These medians follow whichever modes still carry the heat, so more scattering can raise them.", "Branches are counted from the lowest at each wavevector.", "The phonons' mesh has 490 wavevectors, and a listed mode's share of the heat is that of all its equivalent wavevectors together. The modes nearest Γ also stand for the longer waves that the mesh misses, so their shares, and those of the lowest frequencies, depend on the mesh.", "Tunnelling between branches is in the conductivity, and is left out of the shares of the heat and of the medians.", "An element's sites are numbered in the order in which the structure lists them.", "The heat capacity and the diffusivity too are the vibrations' alone.", "Wavevectors q are in the reciprocal axes of the conventional cell.", "The remaining notes are on the crystal's structure and ground state.", "r²SCAN can choose the wrong magnetic order, or give one to a crystal that really has none."], "caution": "The crystal's structure or ground state is in some doubt; see the notes after the results.", "structure": {"cell": {"a": 7.487, "b": 7.488, "c": 10.534}, "sites": [["Cu", "8f", 0.2512, 0.2492, 0], ["Zn", "2a", 0, 0, 0.2499], ["Fe", "2b", 0.5, 0, 0.7504], ["Ge", "2a", 0, 0, 0.7513], ["Ge", "2b", 0.5, 0, 0.2488], ["S", "4c", 0.2459, 0, 0.8761], ["S", "4c", 0.258, 0, 0.3769], ["S", "4d", 0, 0.2422, 0.6224], ["S", "4e", 0.5, 0.2457, 0.1248]], "relaxed_in": "r²SCAN", "starting_structure": "a calculated one from the Materials Project"}, "values": {"conductivity_W_per_m_K": 8.9, "conductivity_by_axis_W_per_m_K": {"a": 9.1, "b": 9.2, "c": 8.5}, "isotopically_pure_conductivity_W_per_m_K": 9.0, "conductivity_in_100_nm_grains_W_per_m_K": 3.7, "conductivity_by_axis_within_one_100_nm_grain_W_per_m_K": {"a": 3.8, "b": 3.9, "c": 3.4}, "frequency_below_which_heat_is_carried_in_100_nm_grains_cm-1": {"50%": 55, "90%": 113}, "percent_of_heat_by_the_lowest_three_branches_in_100_nm_grains": 73, "lattice_thermal_diffusivity_mm2_per_s": 4.4, "isochoric_heat_capacity_MJ_per_m3_K": 2.02, "heat_carriers": {"median_free_path_nm": 170, "median_speed_km_per_s": 2.7, "median_lifetime_ps": 60, "percent_of_heat_capacity_that_carries_half_the_heat": 0.45}, "frequency_below_which_heat_is_carried_cm-1": {"50%": 41, "90%": 72}, "percent_of_heat_by_frequency_cm-1": {"0 to 40": 48, "40 to 60": 33, "60 to 80": 11, "80 to 100": 2, "100 to 120": 2, "over 120": 4}, "percent_of_heat_by_branch": {"1": 35, "2": 29, "3": 24, "4": 3, "5": 1, "6": 1, "7 to 48": 7}, "modes_that_carry_the_most_heat": [{"branch": 3, "at": "q = (1/7, 0, 0)", "equivalent_wavevectors": 2, "frequency_cm-1": 36, "speed_km_per_s": 5.4, "lifetime_ps": 110, "percent_of_heat": 4.1}, {"branch": 3, "at": "q = (0, 1/7, 0)", "equivalent_wavevectors": 2, "frequency_cm-1": 36, "speed_km_per_s": 5.4, "lifetime_ps": 100, "percent_of_heat": 3.7}, {"branch": 3, "at": "q = (1/7, 1/7, 0)", "equivalent_wavevectors": 4, "frequency_cm-1": 45, "speed_km_per_s": 4.7, "lifetime_ps": 76, "percent_of_heat": 3.6}, {"branch": 3, "at": "q = (0, 0, 1/5)", "equivalent_wavevectors": 2, "frequency_cm-1": 31, "speed_km_per_s": 4.9, "lifetime_ps": 110, "percent_of_heat": 3.1}, {"branch": 1, "at": "q = (1/7, 1/7, 1/5)", "equivalent_wavevectors": 8, "frequency_cm-1": 26, "speed_km_per_s": 2.6, "lifetime_ps": 120, "percent_of_heat": 2.8}, {"branch": 3, "at": "q = (0, 1/7, 1/5)", "equivalent_wavevectors": 4, "frequency_cm-1": 51, "speed_km_per_s": 5.4, "lifetime_ps": 40, "percent_of_heat": 2.4}, {"branch": 1, "at": "q = (1/7, 1/7, 0)", "equivalent_wavevectors": 4, "frequency_cm-1": 29, "speed_km_per_s": 3.1, "lifetime_ps": 120, "percent_of_heat": 2.4}, {"branch": 3, "at": "q = (1/7, 1/7, 1/5)", "equivalent_wavevectors": 8, "frequency_cm-1": 58, "speed_km_per_s": 4.8, "lifetime_ps": 28, "percent_of_heat": 2.4}], "heat_capacity_weighted_anharmonic_linewidth_percent_of_frequency": 2.4, "cubic_forces_at_classical_thermal_displacements_percent_of_harmonic": 21, "four_phonon_percent_of_heat_carrying_phonons_scattering": 14, "tunnelling_percent_of_conductivity": 2}, "ground_state": {"method": "r²SCAN", "program": "dft", "energy_above_hull_meV_per_atom": 2, "magnetic_order": "antiferromagnetic"}, "notes_on_the_results": {"notes": ["The forces are those of the antiferromagnetic state that was calculated, at 0 K. Its spins then have less symmetry than the crystal, so the fit averages the force constants over their domains, and misses the harmonic forces by 0.8%. Heat that the spins carry is left out, and so is their scattering of phonons. That scattering would lower the lattice's part, above all where the spins are disordered. In our test at 300 K, MnF₂, MnO and MnTe, and NiO and Fe₂O₃ with a U, came out at 0.7 to 1.4 times their measured conductivities, but Cr₂O₃ at 3.4 times.", "The conductivity would be 16% higher without four-phonon scattering, and unchanged in the relaxation-time approximation.", "Our own correction for the longest sound waves, which phono3py's mesh samples poorly, gives 17% of the conductivity.", "The grains' walls are taken to scatter every phonon. The conductivity in grains includes 0.21 W/(m K) of tunnelling, which was calculated again with the walls' scattering added to the modes' widths. The values by axis within one grain include tunnelling.", "By the fitted force constants, the lowest optical mode at Γ is 65 cm⁻¹, with 78% of its kinetic energy on Cu and 22% on S; and the lowest mode of the waves that double the cell, at q = (1/2, 0, 0), is 42 cm⁻¹, moving the atoms mostly along b, with 44% of its kinetic energy on Cu, 28% on S (12% on S3 and 11% on S1), 16% on Ge (16% on Ge1) and 12% on Zn. A mode can be low because its atoms are heavy, so these shares needn't show which atom is held most loosely.", "A separate calculation of its harmonic spectrum, by frozen waves, found no imaginary mode at its own wavevectors.", "The remaining notes are on the crystal's structure and ground state.", "Without a U, the gap in r²SCAN of a compound with moments on an open d shell can be several times too narrow."]}, "run_times": {"this_property": ["Drawing of randomly displaced supercells: 2 s on 4 vCPUs (AMD EPYC).", "r²SCAN single point, 50 runs (spin-polarised): from 52 s (96 atoms, 4 k-points) to 7.3 min (160 atoms, 9 k-points) on 16 vCPUs, summing to 2.3 h.", "PBEsol+U single point, 4 runs (32 atoms, spin-polarised): from 26 s (24 k-points) to 2.4 min (96 k-points) on 16 vCPUs (Intel Xeon), summing to 4.6 min.", "PBEsol+U search for the lowest filling of the orbitals (32 atoms, 9 k-points, spin-polarised, light settings): 3.1 min on 4 vCPUs (Intel Xeon).", "PBEsol+U relaxation (32 atoms, 36 k-points, spin-polarised, 5 steps): 2.5 min on 16 vCPUs (Intel Xeon).", "PBEsol+U single point with band energies, 4 runs (32 atoms, 75 k-points, spin-polarised): from 85 s (bands at 10 k-points) to 5.7 min (bands at 95 k-points) on 16 vCPUs (Intel Xeon), summing to 10 min.", "PBEsol+U DFPT permittivity and Born charges with their ground state (32 atoms, 75 k-points, 175-point k-mesh for the density and further k-points of its own for the field's response, spin-polarised): 25 min on 32 vCPUs (Intel Xeon).", "phono3py and FourPhonon, phonon Boltzmann transport with three-phonon scattering and randomly sampled four-phonon processes, after a fit of force constants to given forces (16 atoms, 490 three-phonon q-points): 3.4 min on 16 vCPUs (AMD EPYC).", "Together these used 55 vCPU-hours."]}}